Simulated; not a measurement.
{"formula": "KCoAsO4", "space_group": "R-3", "property": "relaxed structure and formation energy", "method": {"name": "r²SCAN+U (U = 2.3 eV on Co)", "program": "dft", "known_error": "On oxides and halides with a U in our tests, it missed measured formation enthalpies by 0.03 eV per atom and volumes by 1% on average. Its competing phases and elements may have used any of our builds. Put on one zero, their energies agreed within 0.13 meV per atom in nine of ten, but about one magnetic run in fifty ended in another state."}, "notes": ["A learned potential took the relaxation's first steps, and DFT finished it. No distortion of lower symmetry was looked for, except any that an order of spins or orbitals brings, so the crystal may be unstable against one.", "The hull is built from a list of measured and predicted phases of these elements, in the same method. Most of those were relaxed by a learned potential and then loosely by DFT, which in a few left the potential's cell as it was.", "The energies of the metals with a U, and of O₂, F₂ and Cl₂, each have a shift that is fitted to measured formation enthalpies.", "A label such as O1 counts that element's sites, in the structure's order.", "The formation energy is relative to bcc K, Co's fitted energy, black As (not its usual form) and O₂'s fitted energy.", "Our list of phases has no other structure of this formula, so none was compared.", "Its gap is called direct or indirect in the zone of the magnetic cell, which is twice as large as the crystal's primitive cell and folds its bands.", "In our tests on oxides, the gap in r²SCAN with a U missed measured ones by 0.5 eV on average, and was about as often too wide as too narrow.", "r²SCAN+U can choose the wrong magnetic order, or give one to a crystal that really has none."], "caution": "Some of these results are doubtful; see the notes after them.", "values": {"formation_energy_eV_per_atom": -1.697, "energy_above_hull_meV_per_atom": 0, "band_gap_eV": 3.01, "gap_is_direct": true, "least_direct_gap_eV": 3.01, "density_g_per_cm3": 3.73, "volume_Å3_per_atom": 15.06, "magnetic_order": "antiferromagnetic", "kind_of_order_is_decided_in_this_method": true, "net_moment_μB_per_formula_unit": 0.0, "dimensions_of_bonding": 3, "is_polar": false, "nearest_neighbours_Å": {"As–O": 1.67, "Co–O": 2.08, "K–O": 2.63}, "neighbours": {"K": "7 O (1 at 2.63, 3 at 2.84 and 3 at 2.91 Å)", "Co": "6 O (3 at 2.08 and 3 at 2.11 Å) [CoO₆ octahedron]", "As": "4 O (1 at 1.67 and 3 at 1.71 Å) [AsO₄ tetrahedron]", "O1": "1 As at 1.67 Å and 4 K (1 at 2.63 and 3 at 2.91 Å)", "O2": "1 As at 1.71 Å, 2 Co at 2.08 and 2.11 Å and 1 K at 2.84 Å"}, "shortest_distances_of_other_pairs_Å": {"Co–Co": 2.92, "K–Co": 3.57, "K–K": 3.88}, "lowest_mixture_of_other_formulas": [{"formula": "K5As3O10", "space_group": "P2_12_12_1", "share_of_atoms": 0.514, "formation_energy_eV_per_atom": -1.878, "structure_is_from": "the Materials Project"}, {"formula": "Co7O2(AsO6)(AsO4)", "space_group": "Imma", "share_of_atoms": 0.3, "formation_energy_eV_per_atom": -1.394, "structure_is_from": "the Materials Project"}, {"formula": "Co3(AsO4)2", "space_group": "P2_1/c", "share_of_atoms": 0.186, "formation_energy_eV_per_atom": -1.437, "structure_is_from": "the Materials Project"}], "energy_above_that_mixture_meV_per_atom": -46}, "measured": ["Measured: saturation moment per atom 0.3143 μB (powder, in a saturating field, 2 K, SQUID magnetisation)."], "structure": {"cell": {"a": 5.047, "c": 28.677}, "sites": [["K", "6c", 0, 0, 0.2112], ["Co", "6c", 0, 0, 0.3356], ["As", "6c", 0, 0, 0.0611], ["O", "6c", 0, 0, 0.1194], ["O", "18f", 0.0079, 0.3488, 0.6245]], "relaxed_in": "r²SCAN+U (U = 2.3 eV on Co)", "before_relaxation": {"source": "a calculated one from the Open Quantum Materials Database", "space_group": "R-3", "cell": {"a": 5.006, "c": 28.473}, "sites": [["K", "6c", 0, 0, 0.2104], ["Co", "6c", 0, 0, 0.3353], ["As", "6c", 0, 0, 0.0621], ["O", "6c", 0, 0, 0.1216], ["O", "18f", 0.001, 0.3402, 0.6236]]}}, "notes_on_the_results": {"notes": ["Through its 6 O, Co shares edges with 3 Co, and corners with 6 As. Through its 4 O, As shares corners with 6 Co. That count leaves out K.", "The relaxed crystal is itself among the listed phases, one from OQMD.", "Occupations of the d shells' natural orbitals, out of 1 for each spin, with U = 2.3 eV on Co: Co, majority 1.00 × 3, 0.99 × 2 and minority 0.99 × 2, 0.11 × 2, 0.04.", "The electrons with a U may settle in several states, and this is the lowest that a search found in this cell."]}, "run_times": {"relaxation_and_ground_state": ["The learned potential PET-OMat, first guess at the structure, which DFT may not use (14 atoms): 9 s on 4 vCPUs (AMD EPYC).", "r²SCAN+U single point, 7 runs: from 4 s (14 atoms, 32 k-points, light settings) to 20 s (28 atoms, 16 k-points, spin-polarised, light settings) on 4 vCPUs, summing to 79 s.", "r²SCAN+U single point, 10 runs (spin-polarised): from 8 s (28 atoms, 16 k-points, light settings) to 88 s (28 atoms, 128 k-points) on 16 vCPUs (Intel Xeon), summing to 3.4 min.", "r²SCAN+U search for the lowest filling of the orbitals, 2 runs (spin-polarised, light settings): 19 s (14 atoms, 16 k-points) and 25 s (28 atoms, 6 k-points) on 4 vCPUs.", "r²SCAN+U relaxation (14 atoms, 49 k-points, spin-polarised, 6 steps): 16 s on 16 vCPUs (Intel Xeon).", "r²SCAN+U single point (14 atoms, 49 k-points, spin-polarised): 14 s on 4 vCPUs (AMD EPYC).", "r²SCAN+U single point with band energies, 2 runs (28 atoms, 128 k-points, spin-polarised): 47 s (bands at 14 k-points) and 1.9 min (bands at 68 k-points) on 16 vCPUs (Intel Xeon).", "Together these used 1.9 vCPU-hours."]}}